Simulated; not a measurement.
{"formula": "C22H36CuN6O12", "space_group": "P-1", "property": "electric field gradients and quadrupole couplings", "method": {"name": "r²SCAN+rVV10", "program": "dft", "known_error": "In our tests on 74 crystals, none a known magnet or with a U, 83 quadrupole couplings lay typically 10% from the measured ones, but small ones can be far off, and in four salts with nearly degenerate d orbitals Fe's Mössbauer splittings were mostly 1.6 to 3 times too large."}, "notes": ["The gradients are for atoms at rest. Vzz is the tensor's principal value of largest size. A coupling is the size of eQVzz/h, for the isotope's tabulated quadrupole moment Q (Stone, IAEA, INDC(NDS)-0833, 2021). A site's number counts its element's sites in the structure's order.", "The gradients are those of the magnetic state, whose order, uneven filling of the orbitals or slight distortion can give a site a gradient or an asymmetry that the structure's symmetry forbids. Where it makes a site's atoms differ, the largest is given. An NQR line leaves out the hyperfine field of that order, which would split it.", "Our tests had no ²H, and no ¹⁴N in a molecule. Where water or a CH₃, NH₃ or NH₄ group turns, a measured coupling is an average, and can be far smaller.", "The remaining notes are on the crystal's structure and ground state.", "r²SCAN binds monovalent Cu in oxides too weakly against divalent Cu and the metal, by about 0.1 eV for each Cu atom in our test against measurement. So it makes Cu₂O unstable against CuO and Cu, though the real one is stable.", "Without a U, the gap in r²SCAN+rVV10 of a compound with moments on an open d shell can be several times too narrow.", "r²SCAN+rVV10 can choose the wrong magnetic order, or give one to a crystal that really has none."], "caution": "Some of these results are doubtful; see the notes after them.", "values": {"sites": {"N1": {"Vzz_1e21_V_per_m2": -3.97, "asymmetry": 0.9, "isotope": "14N", "quadrupole_coupling_size_MHz": 1.96, "highest_NQR_line_MHz": 1.91}, "N2": {"Vzz_1e21_V_per_m2": 3.33, "asymmetry": 0.64, "isotope": "14N", "quadrupole_coupling_size_MHz": 1.65, "highest_NQR_line_MHz": 1.5}, "N3": {"Vzz_1e21_V_per_m2": -7.57, "asymmetry": 0.13, "isotope": "14N", "quadrupole_coupling_size_MHz": 3.74, "highest_NQR_line_MHz": 2.92}, "H1": {"Vzz_1e21_V_per_m2": 2.75, "asymmetry": 0.03, "isotope": "2H", "quadrupole_coupling_size_MHz": 0.19, "highest_NQR_line_MHz": 0.144}, "H2": {"Vzz_1e21_V_per_m2": 1.33, "asymmetry": 0.35, "isotope": "2H", "quadrupole_coupling_size_MHz": 0.092, "highest_NQR_line_MHz": 0.077}, "H3": {"Vzz_1e21_V_per_m2": 2.74, "asymmetry": 0.08, "isotope": "2H", "quadrupole_coupling_size_MHz": 0.189, "highest_NQR_line_MHz": 0.146}, "H4": {"Vzz_1e21_V_per_m2": 2.85, "asymmetry": 0.03, "isotope": "2H", "quadrupole_coupling_size_MHz": 0.197, "highest_NQR_line_MHz": 0.149}, "H5": {"Vzz_1e21_V_per_m2": 2.7, "asymmetry": 0.07, "isotope": "2H", "quadrupole_coupling_size_MHz": 0.186, "highest_NQR_line_MHz": 0.143}, "H6": {"Vzz_1e21_V_per_m2": 2.84, "asymmetry": 0.02, "isotope": "2H", "quadrupole_coupling_size_MHz": 0.196, "highest_NQR_line_MHz": 0.148}, "H7": {"Vzz_1e21_V_per_m2": 2.78, "asymmetry": 0.07, "isotope": "2H", "quadrupole_coupling_size_MHz": 0.192, "highest_NQR_line_MHz": 0.147}, "H8": {"Vzz_1e21_V_per_m2": 2.71, "asymmetry": 0.04, "isotope": "2H", "quadrupole_coupling_size_MHz": 0.187, "highest_NQR_line_MHz": 0.142}, "H9": {"Vzz_1e21_V_per_m2": 2.67, "asymmetry": 0.04, "isotope": "2H", "quadrupole_coupling_size_MHz": 0.185, "highest_NQR_line_MHz": 0.14}, "H10": {"Vzz_1e21_V_per_m2": 2.82, "asymmetry": 0.16, "isotope": "2H", "quadrupole_coupling_size_MHz": 0.195, "highest_NQR_line_MHz": 0.154}, "H11": {"Vzz_1e21_V_per_m2": 2.64, "asymmetry": 0.07, "isotope": "2H", "quadrupole_coupling_size_MHz": 0.183, "highest_NQR_line_MHz": 0.14}, "H12": {"Vzz_1e21_V_per_m2": 2.86, "asymmetry": 0.01, "isotope": "2H", "quadrupole_coupling_size_MHz": 0.198, "highest_NQR_line_MHz": 0.149}, "H13": {"Vzz_1e21_V_per_m2": 3.6, "asymmetry": 0.11, "isotope": "2H", "quadrupole_coupling_size_MHz": 0.249, "highest_NQR_line_MHz": 0.193}, "H14": {"Vzz_1e21_V_per_m2": 1.93, "asymmetry": 0.16, "isotope": "2H", "quadrupole_coupling_size_MHz": 0.133, "highest_NQR_line_MHz": 0.105}, "H15": {"Vzz_1e21_V_per_m2": 2.72, "asymmetry": 0.08, "isotope": "2H", "quadrupole_coupling_size_MHz": 0.188, "highest_NQR_line_MHz": 0.144}, "H16": {"Vzz_1e21_V_per_m2": 2.53, "asymmetry": 0.09, "isotope": "2H", "quadrupole_coupling_size_MHz": 0.175, "highest_NQR_line_MHz": 0.135}, "H17": {"Vzz_1e21_V_per_m2": 2.67, "asymmetry": 0.05, "isotope": "2H", "quadrupole_coupling_size_MHz": 0.185, "highest_NQR_line_MHz": 0.141}, "H18": {"Vzz_1e21_V_per_m2": 2.73, "asymmetry": 0.09, "isotope": "2H", "quadrupole_coupling_size_MHz": 0.189, "highest_NQR_line_MHz": 0.146}, "Cu": {"Vzz_1e21_V_per_m2": -14.4, "asymmetry": 0.09, "Vzz_axis": "at 85° to its shortest bond (to N)", "isotope": "63Cu", "quadrupole_coupling_size_MHz": 76.8, "highest_NQR_line_MHz": 38.5}, "C1": {"Vzz_1e21_V_per_m2": 3.31, "asymmetry": 0.62}, "C2": {"Vzz_1e21_V_per_m2": -1.47, "asymmetry": 0.21}, "C3": {"Vzz_1e21_V_per_m2": 1.0, "asymmetry": 0.59}, "C4": {"Vzz_1e21_V_per_m2": 3.27, "asymmetry": 0.11}, "C5": {"Vzz_1e21_V_per_m2": 0.56, "asymmetry": 0.28}, "C6": {"Vzz_1e21_V_per_m2": -1.91, "asymmetry": 0.29}, "C7": {"Vzz_1e21_V_per_m2": -2.3, "asymmetry": 0.51}, "C8": {"Vzz_1e21_V_per_m2": 3.31, "asymmetry": 0.1}, "C9": {"Vzz_1e21_V_per_m2": 1.24, "asymmetry": 0.81}, "C10": {"Vzz_1e21_V_per_m2": 3.23, "asymmetry": 0.07}, "C11": {"Vzz_1e21_V_per_m2": 3.58, "asymmetry": 0.58}, "O1": {"Vzz_1e21_V_per_m2": 11.8, "asymmetry": 0.06, "isotope": "17O", "quadrupole_coupling_size_MHz": 7.3, "highest_NQR_line_MHz": 2.19}, "O2": {"Vzz_1e21_V_per_m2": -13.3, "asymmetry": 0.3, "isotope": "17O", "quadrupole_coupling_size_MHz": 8.24, "highest_NQR_line_MHz": 2.43}, "O3": {"Vzz_1e21_V_per_m2": -11.2, "asymmetry": 0.75, "isotope": "17O", "quadrupole_coupling_size_MHz": 6.94, "highest_NQR_line_MHz": 1.91}, "O4": {"Vzz_1e21_V_per_m2": -12.5, "asymmetry": 0.67, "isotope": "17O", "quadrupole_coupling_size_MHz": 7.72, "highest_NQR_line_MHz": 2.16}, "O5": {"Vzz_1e21_V_per_m2": -12.5, "asymmetry": 0.65, "isotope": "17O", "quadrupole_coupling_size_MHz": 7.77, "highest_NQR_line_MHz": 2.18}, "O6": {"Vzz_1e21_V_per_m2": -12.4, "asymmetry": 0.56, "isotope": "17O", "quadrupole_coupling_size_MHz": 7.69, "highest_NQR_line_MHz": 2.19}}}, "structure": {"cell": {"a": 7.059, "b": 9.129, "c": 11.025, "alpha": 73.96, "beta": 84.89, "gamma": 68.4}, "sites": [["N", "2i", 0.1301, 0.7613, 0.0323], ["N", "2i", 0.3053, 0.4994, 0.0981], ["N", "2i", 0.3805, 0.0161, 0.6285], ["H", "2i", 0.0019, 0.6581, 0.3298], ["H", "2i", 0.0723, 0.5916, 0.77], ["H", "2i", 0.063, 0.0876, 0.6216], ["H", "2i", 0.0994, 0.5666, 0.5531], ["H", "2i", 0.1842, 0.107, 0.4721], ["H", "2i", 0.2069, 0.7156, 0.4847], ["H", "2i", 0.201, 0.9107, 0.5713], ["H", "2i", 0.1903, 0.4638, 0.3539], ["H", "2i", 0.2544, 0.7883, 0.2424], ["H", "2i", 0.299, 0.1061, 0.9452], ["H", "2i", 0.3208, 0.2451, 0.6624], ["H", "2i", 0.36, 0.5073, 0.5185], ["H", "2i", 0.3808, 0.9165, 0.9594], ["H", "2i", 0.4022, 0.3894, 0.1581], ["H", "2i", 0.4266, 0.2233, 0.5123], ["H", "2i", 0.3848, 0.1157, 0.2454], ["H", "2i", 0.4521, 0.594, 0.2718], ["H", "2i", 0.419, 0.8747, 0.3488], ["Cu", "1a", 0, 0, 0], ["C", "2i", 0.0015, 0.79, 0.8251], ["C", "2i", 0.1203, 0.6885, 0.9407], ["C", "2i", 0.1628, 0.5898, 0.3543], ["C", "2i", 0.1962, 0.0318, 0.5691], ["C", "2i", 0.2099, 0.5953, 0.4845], ["C", "2i", 0.2301, 0.5227, 0.9818], ["C", "2i", 0.2438, 0.6438, 0.1267], ["C", "2i", 0.2649, 0.3865, 0.9245], ["C", "2i", 0.2894, 0.6594, 0.2499], ["C", "2i", 0.4288, 0.1615, 0.6126], ["C", "2i", 0.4857, 0.8782, 0.7109], ["O", "2i", 0.013, 0.2825, 0.2589], ["O", "2i", 0.0842, 0.062, 0.1892], ["O", "2i", 0.187, 0.4209, 0.8168], ["O", "2i", 0.2651, 0.0171, 0.9276], ["O", "2i", 0.3666, 0.2443, 0.9878], ["O", "2i", 0.4458, 0.7512, 0.7368]], "relaxed_in": "r²SCAN+rVV10", "starting_structure": "a measured one from the Crystallography Open Database"}, "ground_state": {"method": "r²SCAN+rVV10", "program": "dft", "energy_above_hull_meV_per_atom": 136, "magnetic_order": "ferromagnetic", "kind_of_order_is_decided_in_this_method": false}, "notes_on_the_results": {"notes": ["By Löwdin's projections, Cu's d orbitals hold 9.28 electrons, and dxy + dx²−y² − (dxz + dyz)/2 − dz² is −0.64, with z along the axis of Vzz. These counts move charge from anions to cations, so they compare only between sites with like neighbours, and to about 0.03 electron. A positive imbalance makes Vzz more positive, but uneven p orbitals, which aren't counted, often outweigh it.", "Where the asymmetry is near 1, Vzz's sign and axis say little.", "The remaining notes are on the crystal's structure and ground state.", "Its volume ends 7% smaller than in the measured structure from which it began. The calculation leaves out thermal and zero-point expansion.", "The magnetic order is undecided, since the lowest states are too close to rank with confidence. The spins lie 7.1 Å or more apart and hardly couple, so they would be paramagnetic at all but the lowest temperatures."]}, "run_times": {"this_property": ["r²SCAN+rVV10 single point with electric field gradients (77 atoms, 72 k-points, spin-polarised): 2.6 min on 16 vCPUs (Intel Xeon).", "r²SCAN+rVV10 single point (77 atoms, 72 k-points, spin-polarised): 2.9 min on 16 vCPUs (Intel Xeon).", "Together these used 89 vCPU-minutes."]}}